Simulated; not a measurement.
{"formula": "LaMg2GaSn", "space_group": "I4mm", "property": "orbital make-up of the electronic states", "method": {"name": "r²SCAN, with Löwdin's projections of the states", "program": "our DFT code", "known_error": "In our tests on 61 crystals, our DFT code and VASP agreed within 0.05 eV on a centre and 1 point on a share nine times in ten, but another choice of orbitals often changes a share by 10 to 60% of itself, and typically moves a centre by 0.1 eV, or by 0.3 for an early metal's d and 0.7 for a metal's p."}, "notes": ["Our DFT code projects the states on free atoms' orbitals, made orthogonal by Löwdin's method, and our own script averages over energy, so counts and shares are approximate.", "A shell's centre is the mean energy of the middle 80% of its filled states, over all its element's atoms, and its marks are the means around their 10% and 90% points. Its count includes its share of the bonds, so a formally empty shell has one too.", "Energies are from the Fermi level, and states are counted down to −12 eV, or −17 for La 5d, Ga 4s, Ga 4p, Sn 5s and Sn 5p. A shell may have gaps between its marks, so its centre is a mean and needn't be a level. Weight in a distant band can pull a mark far out, and the centre too.", "Densities of states are of both spins, and are converged to about 5%, except beside narrow peaks and in dips. Those at the Fermi level are averaged over about 0.1 eV, so beside a steep edge they take in its tail.", "The rest of the states lies in shells that aren't named, such as most elements' outer s, or in no orbital, as between the atoms. Most metals' empty p shells aren't projected on, so their neighbours' counts and shares take in part of that weight.", "The d shell of La is wide enough to take in part of the neighbours' states, so its weight in the filled states and at the Fermi level can be too high.", "The f shell of La is empty in the free atom, so its count is mixed in from other states, and its weight in the filled states and at the Fermi level depends much on the projection.", "These states are calculated without spin–orbit coupling, which would split Sn 5p."], "values": {"filled_shells": {"La 5d": {"electrons_per_atom": 2.2, "centre_eV": -1.97, "lower_mark_eV": -6.3, "upper_mark_eV": -0.2}, "La 4f": {"electrons_per_atom": 0.1, "centre_eV": -1.37, "lower_mark_eV": -4.1, "upper_mark_eV": -0.1}, "Ga 4s": {"electrons_per_atom": 1.4, "centre_eV": -6.55, "lower_mark_eV": -8.5, "upper_mark_eV": -2.7}, "Ga 4p": {"electrons_per_atom": 3.0, "centre_eV": -2.2, "lower_mark_eV": -5.1, "upper_mark_eV": -0.6}, "Sn 5s": {"electrons_per_atom": 1.4, "centre_eV": -7.81, "lower_mark_eV": -8.9, "upper_mark_eV": -4.0}, "Sn 5p": {"electrons_per_atom": 3.5, "centre_eV": -2.51, "lower_mark_eV": -5.0, "upper_mark_eV": -1.1}}, "states_at_the_fermi_level_per_eV_per_atom": 0.61, "mean_states_per_eV_per_atom_in_ranges_from_the_fermi_level": {"−1.5 to 0 eV": 0.41, "−0.3 to 0 eV": 0.43, "0 to 0.3 eV": 0.54, "0 to 1.5 eV": 0.55}, "shares_at_the_fermi_level_percent": {"La 5d": 47, "Ga 4p": 16, "Sn 5p": 11, "La 4f": 4, "Ga 4s": 4, "Sn 5s": 3, "the rest": 15}, "states_at_the_fermi_level_per_eV_per_atom_of_its_element": {"La 5d": 1.43, "La 4f": 0.13, "Ga 4s": 0.11, "Ga 4p": 0.49, "Sn 5s": 0.094, "Sn 5p": 0.34}}, "structure": {"cell": {"a": 4.516, "c": 12.128}, "sites": [["La", "2a", 0, 0, 0], ["Mg", "4b", 0, 0.5, 0.2394], ["Ga", "2a", 0, 0, 0.6109], ["Sn", "2a", 0, 0, 0.3919]], "relaxed_in": "r²SCAN", "starting_structure": "a calculated one from the Open Quantum Materials Database"}, "ground_state": {"method": "r²SCAN", "program": "our DFT code", "energy_above_hull_meV_per_atom": 20, "magnetic_order": "none"}, "notes_on_the_results": {"notes": ["Within 1.5 eV of the Fermi level the density of states, per eV and atom and averaged over about 0.1 eV, is highest (1.71) at the upper end of that range. Within 1.5 eV of the Fermi level it is lowest (0.28) at −0.70 eV."]}, "run_times": {"this_property": ["Our DFT code, r²SCAN single point with density of states (5 atoms, 9×9×9 k-mesh, 16×16×16 k-mesh for the density of states): 17 s on 16 vCPUs (AMD EPYC)."]}}